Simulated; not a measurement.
{"step": "CH2NH2* → CH2NH* + H*", "face": "Al₃Sc(111)", "about": "Part of a network of reactions for the thermal atomic layer deposition of Al3Sc on itself. The slab was cut from the crystal at rev-vdW-DF2's lattice (a = 4.094 Å), and is 7.3 Å thick, with its lowest 50% of atoms held and Al and Sc outermost. In rev-vdW-DF2 it had the lowest surface energy of 9 endings of 5 low-index faces that aren't polar, each in its smallest cell, at chemical potentials midway between those of the film's equilibria with its two neighbouring solids. In rev-vdW-DF2's tests of this slab with Cl, CO and an adatom, a finer k-mesh than the energies' moved an energy of adsorption by up to 0.03 eV (2.3%), a wider cell (where the site was the same) by 0.04 eV (2.8%), and more held layers by 0.11 eV (7.6%), where the percentages are of those energies' mean size.", "method": "Plane-wave PAW DFT in our DFT code. rev-vdW-DF2 made the structures and vibrations, from starts that learned potentials proposed, and r²SCAN+rVV10, optB88-vdW and RPBE are single points on those structures. optB88-vdW is close kin to rev-vdW-DF2, so their agreement shows little, and RPBE has no dispersion, so it binds large fragments too weakly. A star marks what is adsorbed. Each fragment is alone in its cell on a clean face, where a film that grows is crowded and rough. Energies are electronic, with no zero-point energy unless they say so. The slab is Al48Sc16, with its lowest 32 atoms held, in a cell of 1.16 nm² by 22.5 Å, with a dipole correction. Its k-mesh is 2×2 shifted for structures and 3×3 shifted for energies, which are extrapolated from a Gaussian smearing of 0.2 eV. Each energy had a search for lower electronic states. rev-vdW-DF2's also tested for a magnet, and the other methods have spin only where it found one. Wavenumbers are with the slab held still, so by the reduced mass the stretch of a bond to one of its atoms is too low, by up to about half where that atom is much the lighter. Reactants and products are each at their lowest found, and apart, from runs that aren't among those timed here. Atoms count as bonded within 1.22 times the sum of their covalent radii plus 0.1 Å, and hollows of different stacking aren't told apart.", "search": "The learned potential PET-MAD began 18 scans and 40 guesses with the bonds half made, and refined the lowest, which it also tried at 24 other places. Another learned potential climbed from 32 copies of the lowest tops. DFT tried 2 of the lowest paths, and a lower one may exist. Moves between sites and conformers are taken to be faster than the step. One calculator jumped between all these structures, which is the likely cause of any warning on its trajectory's energy.", "known_errors": ["Against 15 barriers of small molecules on Ru, Rh, Ir and NiAl, derived from measurements (three are those of functionals that match molecular beams, one of them RPBE), the mean absolute error was 0.41 eV (46% of the mean size) in rev-vdW-DF2, 0.50 (55%) in r²SCAN+rVV10, 0.35 (39%) in optB88-vdW and 0.16 (18%) in RPBE. On average rev-vdW-DF2 put the 7 from the gas 0.56 eV (77%) too low, the 5 splittings on the surface 0.29 eV (31%) too low and the 3 recombinations 0.28 eV (22%) too high. In rev-vdW-DF2, 29 differences between them of over 0.2 eV (0.87 on average) were 58% off, and 86% had the right sign. So rev-vdW-DF2 missed our pass mark (0.2 eV and 25%, with differences under 50% off and 85% right in sign). RPBE met it. Trends between faces are barely tested. No measured case had a halogen, a precursor or a large ligand, or was on Mo or a silicide.", "A random 162 steps were searched again on PET-MAD alone, about three times as hard and from another seed. In rev-vdW-DF2 its top was over 0.1 eV lower (about 14% of a typical barrier) in 24, and that much higher in 11. Only 10 of the lower ones were converged saddles that lead to the products, and those were at most 0.5 eV lower.", "As a test of the program alone, VASP made r²SCAN+rVV10 single points on the same structures for 1099 steps of smaller fragments without spin. Its barriers differed from our DFT code's by a mean 0.004 eV (0.6% of their mean size), and by at most 0.03."], "outcome": "The top is a saddle that was converged on DFT's forces, with a negative curvature along its mode. DFT relaxations from its two sides gave the structures before and after it. Those could stop at 0.05 eV/Å, so either may be a shelf and no true minimum.", "top_above_the_reactants_eV": {"rev-vdW-DF2": 1.05, "r²SCAN+rVV10": 1.08, "optB88-vdW": 1.07, "RPBE": 1.25, "range": "0.20 eV, 18% of their mean size (0.03 eV without RPBE)"}, "reaction_energy_eV": {"rev-vdW-DF2": -0.58, "r²SCAN+rVV10": -0.65, "optB88-vdW": -0.63, "RPBE": -0.36, "range": "0.29 eV, 52% of their mean size (0.07 eV without RPBE)", "signs": "agree"}, "rates": {"about": "By transition-state theory, at kT/h over the highest in free energy of the top and the two sides, with no tunnelling, diffusion or count of equivalent paths. Where two fragments meet, a constant is per site, and is to be multiplied by both coverages. The adsorbate's atoms vibrate harmonically on a rigid slab, with imaginary modes and those under 50 cm⁻¹ raised to that, which understates the entropy of what is loosely bound.", "°C": [200, 300, 400], "forward": {"rev-vdW-DF2_zero_point_change_to_the_top_eV": -0.21, "rev-vdW-DF2_prefactor_over_the_top_at_300_°C_per_s": "2.4e+12", "log10_rate_constant_per_s": {"rev-vdW-DF2": [3.3, 5.0, 6.1], "r²SCAN+rVV10": [3.0, 4.7, 5.9], "optB88-vdW": [3.1, 4.8, 5.9], "RPBE": [1.2, 3.2, 4.6], "range": [2.1, 1.8, 1.5], "range_without_RPBE": [0.3, 0.3, 0.2]}}, "backward": {"rev-vdW-DF2_zero_point_change_to_the_top_eV": -0.03, "rev-vdW-DF2_prefactor_over_the_top_at_300_°C_per_s": "1.2e+13", "log10_rate_constant_per_s": {"rev-vdW-DF2": [-4.0, -1.0, 1.1], "r²SCAN+rVV10": [-5.1, -1.9, 0.4], "optB88-vdW": [-4.8, -1.6, 0.6], "RPBE": [-3.8, -0.8, 1.3], "range": [1.3, 1.1, 0.9], "range_without_RPBE": [1.1, 0.9, 0.7]}}}, "in_rev-vdW-DF2": {"apart": {"CH2NH2*": "C to 1 Al and 1 Sc; N to 1 Sc", "CH2NH*": "C to 1 Al and 1 Sc; N to 1 Al and 1 Sc", "H*": "H to 2 Al and 1 Sc"}, "along_the_path": {"before": {"eV_against_the_top_on_the_structures_mesh": -0.83, "parting_N4–H6_Å": 1.03, "bonded": "C to 1 Al and 1 Sc; H to 1 Sc; N to 1 Al"}, "top": {"eV_against_the_top_on_the_structures_mesh": 0.0, "parting_N4–H6_Å": 1.35, "bonded": "C to 1 Al and 1 Sc; N to 1 Al and 1 Sc; H to 1 Al and 1 Sc"}, "after": {"eV_against_the_top_on_the_structures_mesh": -1.43, "parting_N4–H6_Å": 2.72, "bonded": "C to 1 Al and 1 Sc; N to 1 Al and 1 Sc; H to 2 Al and 1 Sc"}}, "at_the_top": {"bonds_to_the_slab_Å": {"C1–Al(s)": [2.17], "C1–Sc(s)": [2.39], "N4–Al(s)": [1.98], "N4–Sc(s)": [2.42], "H6–Al(s)": [2.01], "H6–Sc(s)": [2.05]}, "own_bonds_Å": {"C1–H2": 1.1, "C1–H3": 1.11, "C1–N4": 1.48, "N4–H5": 1.03, "N4–H6": 1.35}, "bader_charge_e": -1.44, "bader_charges_e": {"C1": -0.38, "H2": 0.04, "H3": -0.01, "N4": -1.27, "H5": 0.37, "H6": -0.2}, "work_function_eV": {"clean": 4.43, "with_it": 3.92}, "d_band_centre_of_the_bonded_atoms_when_clean_eV": 1.95, "largest_move_of_a_slab_atom_Å": 0.22, "wavenumbers_cm-1": "1301i 174 227 237 366 440 465 693 884 938 1017 1121 1180 1402 1414 2796 2951 3308", "structure_Å": "C1 0.00 0.00 1.68; H2 -0.85 0.07 2.37; H3 0.68 -0.76 2.13; N4 0.69 1.30 1.52; H5 0.87 1.79 2.41; H6 2.00 1.29 1.19; Sc(s) 1.59 -0.26 -0.09; Al(s) -1.28 -0.40 -0.02; Al(s) 0.11 2.39 -0.03; Al(s) 3.26 2.20 -0.07"}}, "run_times": ["a search for a fragment's poses with the learned potential PET-MAD (70 atoms): 168 s on 16 vCPUs (AMD EPYC).", "a search for a step's saddles with the learned potential PET-MAD (70 atoms): 1,286 s on 16 vCPUs (AMD EPYC).", "rev-vdW-DF2 search for a saddle and its ends in our DFT code, with the learned potential PET-MAD choosing the steps (70 atoms): 332 s on 16 vCPUs (AMD EPYC).", "rev-vdW-DF2 relaxation of a slab in our DFT code (64 atoms): 17 s on 16 vCPUs (AMD EPYC).", "rev-vdW-DF2 single point on a slab in our DFT code, with a search for lower electronic states, 3 runs (64 to 70 atoms): 12 to 119 s each on 16 vCPUs (AMD EPYC).", "r²SCAN+rVV10 single point on a slab in our DFT code, with a search for lower electronic states, 2 runs (64 to 70 atoms): 69 to 101 s each on 16 vCPUs (AMD EPYC).", "optB88-vdW single point on a slab in our DFT code, with a search for lower electronic states, 2 runs (64 to 70 atoms): 29 to 38 s each on 16 vCPUs (AMD EPYC, Intel Xeon).", "RPBE single point on a slab in our DFT code, with a search for lower electronic states, 2 runs (64 to 70 atoms): 24 to 25 s each on 16 vCPUs (AMD EPYC).", "searches for saddles and their ends with a learned potential, and not DFT (70 atoms): 11 s on one shared H100.", "rev-vdW-DF2 force constants of an adsorbate by finite differences in our DFT code (70 atoms): 382 s on 16 vCPUs (AMD EPYC)."]}